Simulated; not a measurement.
{"material": "HfO2 with Y on 3.12% of the cation sites and H on 1.56% of the anion sites, stress-free", "wanted": "its permittivity, stiffness and piezoelectric constants", "series": ["HfO2 with 1 Y on cation sites and 1 X on anion sites, in a cell of 32 formula units, stress-free: the element X changes", "Fluorite oxides with 1 Y on cation sites and 1 H on anion sites, in a cell of 32 formula units, stress-free: the host changes", "HfO2 with 1 X on cation sites and 1 H on anion sites, in a cell of 32 formula units, stress-free: the element X changes", "HfO2 with n Y on cation sites and n H on anion sites, in a cell of 32 formula units, stress-free: the number n changes"], "method": "Plane-wave PAW DFT in our DFT code, at 0 K, in a neutral periodic cell of 32 formula units, Hf31YO63H, with a smooth cutoff centred at 570 eV (510 in HSE06). Structures were searched with the learned potential PET-MAD, and relaxed on the forces of r²SCAN+rVV10. The cations are in one fixed quasi-random arrangement. Vacancies and guest anions are on the lowest sites that a search of each stress-free phase found. The search for the tetragonal phase leans against forms in which Hf and Zr lose their eighth bond, so such a form can lie lower. The cell's edges are relaxed and its angles held, but for the monoclinic one. Values in r²SCAN, PBEsol, LDA and HSE06 are each relaxed again in that functional, on its own lattice. Gaps are between the last filled and the first empty level on four k-points that include Γ, after a search for lower electronic states. Optical permittivities and Born charges are by perturbation theory, on k-points that our DFT code refines. The ions' harmonic response, the stiffness and the Berry phases are by finite differences on the k-point (¼, ¼, ¼), and in HSE06 on those four points.", "definitions": "Permittivities are relative and at fixed strain, stiffnesses are at fixed field, and piezoelectric constants are the proper ones. All are those of one domain, with no part from moving walls, hopping defects or a change of phase. Axes 1, 2 and 3 are x, y and z, which lie along or near each cell's a, b and c. In the polar phase a is the long axis, and c points along the polarisation as counted from the fluorite structure. The tetragonal phase has a cell like the fluorite's, and its fourfold axis is that of its largest shift, which is usually a. d33f is along c, with the plane across it clamped. A mean is a third of the trace. The effective polar frequency is that at which one vibration with all the Born charges' strength would give the ions' part of the permittivity. The shifts are means along axis 3, for a field or a strain along it, and linearity is tested only there. Coordinations are Hoppe's effective ones.", "known_errors": ["Mean errors of r²SCAN+rVV10 against measurements at room temperature, with marks that were set beforehand: monoclinic and polar fluorites' static permittivity, 17% on 4 values (mark 25%); bulk yttria-stabilised zirconia's static permittivity, 21% on 4 values (mark 20%) and 44% on 1 change with doping, which misses; doped tetragonal and cubic films' static permittivity, 41% on 6 values (mark 25%), which misses; yttria-stabilised zirconia's optical permittivity, 9% on 1 value (mark 10%).", "For HfO2 and its alloys alone, the sizes were off by these amounts: static permittivity −31 to +145% (8 values).", "For ZrO2 and its alloys alone, the sizes were off by these amounts: static permittivity −11 to +27% (6 values); optical permittivity +9% (1 value).", "Laboratories differ by up to about half on these permittivities. Stiffnesses, piezoelectric constants, strained films and uncompensated vacancies weren't checked against measurements.", "Against denser k-meshes, in one or two doped cells, the semilocal permittivities, stiffnesses and e33 moved by 0.2% at most, and the shears' e by under 2%, but the one k-point splits tetragonal HfO2's two equal principal values by up to 6%.", "In 16 polar cells VASP, along our DFT code's patterns of shifts, differed on average by 2.9% in the ions' part of ε33, 3.7% in e33 and 0.6% in C33.", "In 3 doped hafnias, the standard deviation between two or three quasi-random arrangements was 0 to 2% in the monoclinic phase's mean static permittivity, 1 to 5% in the polar one's, 18 to 39% in the tetragonal one's and 7 to 43% in e33.", "In 5 doped zirconias, the standard deviation between two or three quasi-random arrangements was 0 to 1% in the monoclinic phase's mean static permittivity, 1 to 10% in the polar one's, 2 to 7% in the tetragonal one's and 3 to 32% in e33."], "doubts": ["Some of these results are doubtful; see the notes after them."], "phases": {"polar orthorhombic (Pca2₁)": {"mean_static_permittivity": {"r²SCAN+rVV10": 20.9, "r²SCAN": 21.5, "PBEsol": 22.2, "LDA": 21.0, "HSE06": 20.7}, "static_permittivity_11_22_33": {"r²SCAN+rVV10": [18.5, 22.4, 21.6], "r²SCAN": [19.0, 23.3, 22.3], "PBEsol": [19.7, 24.3, 22.5], "LDA": [18.8, 23.0, 21.2], "HSE06": [18.2, 22.2, 21.6]}, "mean_optical_permittivity": {"r²SCAN+rVV10": 4.72, "r²SCAN": 4.69, "PBEsol": 5.12, "LDA": 5.14, "HSE06": 4.41}, "e33_C_per_m2": {"r²SCAN+rVV10": -1.37, "r²SCAN": -1.24, "PBEsol": -1.31, "LDA": -1.44, "HSE06": -1.25}, "e31_C_per_m2": {"r²SCAN+rVV10": -1.5, "r²SCAN": -1.75, "PBEsol": -1.46, "LDA": -1.2, "HSE06": -1.77}, "e32_C_per_m2": {"r²SCAN+rVV10": -1.42, "r²SCAN": -1.43, "PBEsol": -1.37, "LDA": -1.34, "HSE06": -1.37}, "e15_C_per_m2": {"r²SCAN+rVV10": -0.21, "r²SCAN": -0.27, "PBEsol": -0.21, "LDA": -0.14, "HSE06": -0.29}, "e24_C_per_m2": {"r²SCAN+rVV10": 0.61, "r²SCAN": 0.6, "PBEsol": 0.66, "LDA": 0.69, "HSE06": 0.52}, "d33_pm_per_V": {"r²SCAN+rVV10": -2.1, "r²SCAN": -1.6, "PBEsol": -2.0, "LDA": -2.5, "HSE06": -1.6}, "d31_pm_per_V": {"r²SCAN+rVV10": -2.4, "r²SCAN": -3.5, "PBEsol": -2.4, "LDA": -1.3, "HSE06": -3.7}, "d32_pm_per_V": {"r²SCAN+rVV10": -1.9, "r²SCAN": -1.7, "PBEsol": -1.9, "LDA": -1.9, "HSE06": -1.5}, "d15_pm_per_V": {"r²SCAN+rVV10": -2.2, "r²SCAN": -3.0, "PBEsol": -2.4, "LDA": -1.4, "HSE06": -3.2}, "d24_pm_per_V": {"r²SCAN+rVV10": 6.3, "r²SCAN": 6.4, "PBEsol": 7.3, "LDA": 7.3, "HSE06": 5.3}, "d33f_pm_per_V": {"r²SCAN+rVV10": -3.42, "r²SCAN": -3.08, "PBEsol": -3.4, "LDA": -3.63, "HSE06": -3.05}, "C11_C22_C33_GPa": {"r²SCAN+rVV10": [403, 412, 401], "r²SCAN": [380, 410, 404], "PBEsol": [385, 393, 384], "LDA": [422, 412, 398], "HSE06": [375, 417, 409]}, "C23_C13_C12_GPa": {"r²SCAN+rVV10": [133, 119, 156], "r²SCAN": [132, 110, 146], "PBEsol": [130, 118, 151], "LDA": [139, 134, 170], "HSE06": [133, 107, 143]}, "C44_C55_C66_GPa": {"r²SCAN+rVV10": [97, 96, 137], "r²SCAN": [95, 90, 132], "PBEsol": [89, 89, 129], "LDA": [94, 98, 139], "HSE06": [97, 89, 131]}, "Hill_bulk_and_shear_moduli_GPa": {"r²SCAN+rVV10": [226, 118], "r²SCAN": [219, 115], "PBEsol": [218, 110], "LDA": [235, 117], "HSE06": [218, 116]}, "gap_eV": {"r²SCAN+rVV10": 4.85, "r²SCAN": 4.87, "PBEsol": 4.28, "LDA": 4.26, "HSE06": 6.01}, "lattice_constants_A": {"r²SCAN+rVV10": [5.235, 5.025, 5.054], "r²SCAN": [5.251, 5.037, 5.069], "PBEsol": [5.232, 5.025, 5.052], "LDA": [5.185, 4.985, 5.007], "HSE06": [5.249, 5.041, 5.071]}, "what_explains_them_in_r²SCAN+rVV10": {"volume_per_cation_site_A3": 33.24, "density_g_per_cm3": 10.352, "by_element": {"Y": {"coordination": 6.9, "bond_A": 2.247, "bader_charge_e": 2.22, "mean_born_charge_e": 3.9, "shift_against_O_pm_per_MV_per_cm": 0.84, "shift_against_O_pm_per_percent_of_strain": -1.76}, "Hf": {"coordination": 6.8, "bond_A": 2.131, "bader_charge_e": 2.73, "mean_born_charge_e": 5.19, "shift_against_O_pm_per_MV_per_cm": 0.68, "shift_against_O_pm_per_percent_of_strain": -0.98}, "O": {"coordination": 3.4, "bond_A": 2.132, "bader_charge_e": -1.37, "mean_born_charge_e": -2.6}, "H": {"coordination": 3.0, "bond_A": 2.132, "bader_charge_e": -0.66, "mean_born_charge_e": -0.94, "shift_against_O_pm_per_MV_per_cm": -0.56, "shift_against_O_pm_per_percent_of_strain": 1.2}}, "largest_shear_stress_that_the_held_shape_leaves_GPa": 0.3, "anions'_mean_polar_shift_A": 0.283, "vacancies'_and_guest_anions'_sites": [{"what": "H", "bonded_sites": ["Hf", "Hf", "Y"], "nearest_dopant_A": 2.0}], "effective_polar_frequency_per_cm": 314, "ions'_part_of_the_permittivity_33": {"linear": 16.9, "between fields of ±1 MV/cm": 16.9}, "with_the_ions_clamped": {"e33_C_per_m2": 0.6, "C33_GPa": 448}, "ions'_part_of_e33_C_per_m2": {"linear": -1.98, "between strains of ±0.5%": -1.98}}}, "tetragonal (P4₂/nmc)": {"mean_static_permittivity": {"r²SCAN+rVV10": 89.8, "PBEsol": 97.3, "LDA": 57.0, "HSE06": 35.4}, "static_permittivity's_principal_values": {"r²SCAN+rVV10": [17.3, 123.6, 128.5], "PBEsol": [18.5, 130.4, 142.9], "LDA": [18.6, 74.5, 78.1], "HSE06": [18.0, 35.1, 53.2]}, "mean_optical_permittivity": {"r²SCAN+rVV10": 4.75, "PBEsol": 5.17, "LDA": 5.21, "HSE06": 4.39}, "Hill_bulk_and_shear_moduli_GPa": {"r²SCAN+rVV10": [202, 61]}, "gap_eV": {"r²SCAN+rVV10": 5.1, "PBEsol": 4.42, "LDA": 4.3, "HSE06": 6.22}, "lattice_constants_A": {"r²SCAN+rVV10": [5.178, 5.054, 5.054], "PBEsol": [5.169, 5.052, 5.052], "LDA": [5.103, 5.01, 5.01], "HSE06": [5.226, 5.085, 5.078]}, "share_of_Hf_and_Zr_with_eight_bonds_of_those_that_vacancies_allow": {"r²SCAN+rVV10": 1.0, "PBEsol": 1.0, "LDA": 1.0, "HSE06": 0.48}, "no_value": {"r²SCAN": "It distorted past our own limits for counting it as that phase. It ended 0.30 Å rms from the pure tetragonal phase, with 0 atoms over 0.7 Å from its sites, and 32% of the way to the antipolar phase."}, "what_explains_them_in_r²SCAN+rVV10": {"volume_per_cation_site_A3": 33.07, "density_g_per_cm3": 10.406, "by_element": {"Y": {"coordination": 7.6, "bond_A": 2.266, "bader_charge_e": 2.23, "mean_born_charge_e": 3.87, "shift_against_O_pm_per_MV_per_cm": 2.6}, "Hf": {"coordination": 6.6, "bond_A": 2.137, "bader_charge_e": 2.74, "mean_born_charge_e": 5.26, "shift_against_O_pm_per_MV_per_cm": 4.81}, "O": {"coordination": 3.3, "bond_A": 2.141, "bader_charge_e": -1.37, "mean_born_charge_e": -2.64}, "H": {"coordination": 2.6, "bond_A": 2.122, "bader_charge_e": -0.65, "mean_born_charge_e": -0.94, "shift_against_O_pm_per_MV_per_cm": -10.57}}, "largest_shear_stress_that_the_held_shape_leaves_GPa": 0.4, "anions'_mean_tetragonal_shift_along_a_b_c_A": [0.26, 0.02, 0.02], "vacancies'_and_guest_anions'_sites": [{"what": "H", "bonded_sites": ["Hf", "Hf", "Hf", "Y"], "nearest_dopant_A": 2.1}], "effective_polar_frequency_per_cm": 137, "ions'_part_of_the_permittivity_33": {"linear": 120.8, "between fields of ±1 MV/cm": 116.8}}}, "monoclinic (P2₁/c)": {"mean_static_permittivity": {"r²SCAN+rVV10": 17.1, "r²SCAN": 17.4, "PBEsol": 18.0, "LDA": 17.2, "HSE06": 16.8}, "static_permittivity's_principal_values": {"r²SCAN+rVV10": [14.1, 17.8, 19.3], "r²SCAN": [14.5, 18.1, 19.7], "PBEsol": [14.9, 18.6, 20.5], "LDA": [14.2, 17.9, 19.6], "HSE06": [14.2, 17.3, 18.8]}, "mean_optical_permittivity": {"r²SCAN+rVV10": 4.56, "r²SCAN": 4.53, "PBEsol": 4.93, "LDA": 4.96, "HSE06": 4.25}, "Hill_bulk_and_shear_moduli_GPa": {"r²SCAN+rVV10": [194, 102]}, "gap_eV": {"r²SCAN+rVV10": 4.62, "r²SCAN": 4.63, "PBEsol": 4.02, "LDA": 3.99, "HSE06": 5.77}, "lattice_constants_A": {"r²SCAN+rVV10": [5.273, 5.102, 5.184], "r²SCAN": [5.303, 5.125, 5.183], "PBEsol": [5.28, 5.108, 5.178], "LDA": [5.225, 5.06, 5.143], "HSE06": [5.309, 5.137, 5.177]}, "what_explains_them_in_r²SCAN+rVV10": {"angles_deg": [90.0, 90.0, 99.3], "volume_per_cation_site_A3": 34.41, "density_g_per_cm3": 9.999, "by_element": {"Y": {"coordination": 6.9, "bond_A": 2.236, "bader_charge_e": 2.21, "mean_born_charge_e": 3.84, "shift_against_O_pm_per_MV_per_cm": 0.47}, "Hf": {"coordination": 6.7, "bond_A": 2.125, "bader_charge_e": 2.72, "mean_born_charge_e": 5.12, "shift_against_O_pm_per_MV_per_cm": 0.49}, "O": {"coordination": 3.4, "bond_A": 2.129, "bader_charge_e": -1.36, "mean_born_charge_e": -2.57}, "H": {"coordination": 2.9, "bond_A": 2.115, "bader_charge_e": -0.64, "mean_born_charge_e": -0.89, "shift_against_O_pm_per_MV_per_cm": 0.02}}, "largest_shear_stress_that_the_held_shape_leaves_GPa": 0.2, "vacancies'_and_guest_anions'_sites": [{"what": "H", "bonded_sites": ["Hf", "Hf", "Y"], "nearest_dopant_A": 2.0}], "effective_polar_frequency_per_cm": 350, "ions'_part_of_the_permittivity_33": {"linear": 13.1, "between fields of ±1 MV/cm": 13.2}}}}, "changes": {"from": "HfO2, stress-free", "the polar phase's mean static permittivity": {"r²SCAN+rVV10": 0.0, "r²SCAN": -0.1, "PBEsol": -0.1, "LDA": -0.1, "HSE06": -0.1, "methods_agree_on_the_sign": "too close to tell"}, "the polar phase's e33, in C/m²": {"r²SCAN+rVV10": 0.03, "r²SCAN": 0.03, "PBEsol": 0.03, "LDA": 0.03, "HSE06": 0.05, "methods_agree_on_the_sign": "yes"}, "the polar phase's d33 with its plane clamped, in pm/V": {"r²SCAN+rVV10": 0.0, "r²SCAN": 0.02, "PBEsol": 0.02, "LDA": 0.01, "HSE06": 0.06, "methods_agree_on_the_sign": "too close to tell"}, "the tetragonal phase's mean static permittivity": {"r²SCAN+rVV10": 10.2, "PBEsol": 11.9, "LDA": 0.8, "HSE06": -45.9, "methods_agree_on_the_sign": "no"}, "the monoclinic phase's mean static permittivity": {"r²SCAN+rVV10": -0.2, "r²SCAN": -0.2, "PBEsol": -0.2, "LDA": -0.3, "HSE06": -0.2, "methods_agree_on_the_sign": "too close to tell"}}, "r²SCAN+rVV10_structure_of_the_polar_phase": {"cell_A": [[10.47, 0.0, 0.0], [0.0, 10.05, 0.0], [0.0, 0.0, 10.108]], "fractional_positions": {"Y": "0.9875 0.9931 0.9972", "Hf": "0.9833 0.9908 0.5002; 0.0155 0.7573 0.7496; 0.0155 0.7591 0.2496; 0.9835 0.4910 0.9987; 0.9825 0.4925 0.5012; 0.0151 0.2591 0.7477; 0.0147 0.2639 0.2569; 0.7657 0.9903 0.7483; 0.7670 0.9910 0.2496; 0.7347 0.7599 0.0008; 0.7336 0.7590 0.4997; 0.7650 0.4906 0.7502; 0.7664 0.4922 0.2489; 0.7322 0.2580 0.9998; 0.7321 0.2577 0.4995; 0.4830 0.9907 0.0000; 0.4828 0.9902 0.5007; 0.5166 0.7578 0.7504; 0.5165 0.7594 0.2502; 0.4856 0.4927 0.9999; 0.4838 0.4911 0.4998; 0.5161 0.2572 0.7496; 0.5164 0.2581 0.2503; 0.2649 0.9883 0.7518; 0.2658 0.9901 0.2518; 0.2342 0.7570 0.9999; 0.2331 0.7583 0.5000; 0.2662 0.4910 0.7488; 0.2669 0.4921 0.2502; 0.2393 0.2627 0.9992; 0.2345 0.2580 0.4993", "O": "0.8648 0.8515 0.8712; 0.8824 0.8538 0.6238; 0.8676 0.8557 0.3761; 0.8769 0.8478 0.1284; 0.9340 0.5865 0.8176; 0.8152 0.5891 0.5689; 0.9339 0.5886 0.3192; 0.8147 0.5863 0.0663; 0.8659 0.3533 0.8748; 0.8818 0.3546 0.6241; 0.8667 0.3546 0.3752; 0.8867 0.3544 0.1248; 0.9289 0.0917 0.8050; 0.8133 0.0868 0.5626; 0.9369 0.0886 0.3150; 0.8136 0.0955 0.0747; 0.6161 0.8948 0.8754; 0.6315 0.8940 0.6246; 0.6165 0.8947 0.3753; 0.6317 0.8969 0.1248; 0.6828 0.6593 0.8188; 0.5656 0.6602 0.5684; 0.6845 0.6608 0.3181; 0.5662 0.6610 0.0697; 0.6154 0.3946 0.8741; 0.6322 0.3942 0.6247; 0.6169 0.3954 0.3746; 0.6342 0.3943 0.1249; 0.6811 0.1588 0.8197; 0.5650 0.1597 0.5696; 0.6828 0.1606 0.3192; 0.5617 0.1615 0.0682; 0.3685 0.8532 0.8756; 0.3818 0.8542 0.6258; 0.3671 0.8541 0.3758; 0.3842 0.8559 0.1254; 0.4338 0.5883 0.8190; 0.3159 0.5887 0.5688; 0.4342 0.5893 0.3186; 0.3162 0.5875 0.0690; 0.3665 0.3542 0.8743; 0.3831 0.3538 0.6241; 0.3666 0.3551 0.3740; 0.3851 0.3558 0.1243; 0.4299 0.0901 0.8203; 0.3146 0.0890 0.5704; 0.4331 0.0894 0.3202; 0.3088 0.0892 0.0696; 0.1232 0.8856 0.8699; 0.1317 0.8951 0.6236; 0.1169 0.8950 0.3755; 0.1377 0.8892 0.1286; 0.1825 0.6548 0.8200; 0.0661 0.6600 0.5692; 0.1839 0.6598 0.3200; 0.0661 0.6580 0.0699; 0.1170 0.3915 0.8764; 0.1334 0.3939 0.6254; 0.1170 0.3968 0.3769; 0.1343 0.3890 0.1262; 0.1755 0.1528 0.8314; 0.0659 0.1619 0.5665; 0.1830 0.1618 0.3165", "H": "0.0697 0.1731 0.0810"}}, "notes_on_the_results": {"doubts": ["In HSE06 the tetragonal cell has distorted with the cell's own period, and only 48% of the Hf and Zr that could have eight bonds keep them. That can halve its permittivity. The other methods are in a less distorted form.", "The methods disagree widely on the tetragonal phase's mean static permittivity: from 35.4 to 97.3."]}, "run_times": ["one phase's search with PET-MAD, and its r²SCAN+rVV10 relaxations in our DFT code, 6 runs (96 atoms): 555 to 1,929 s each on 8 vCPUs (AMD EPYC, Intel Xeon).", "r²SCAN+rVV10 relaxations and responses to fields and strains, for 3 phases, in our DFT code (96 atoms): 3,760 s on 16 vCPUs (AMD EPYC).", "the phases relaxed again in r²SCAN, in our DFT code, with steps from PET-MAD (96 atoms): 336 s on 8 vCPUs (Intel Xeon).", "r²SCAN relaxations and responses to fields and strains, for 2 phases, in our DFT code (96 atoms): 1,372 s on 16 vCPUs (AMD EPYC).", "the phases relaxed again in PBEsol, in our DFT code, with steps from PET-MAD (96 atoms): 212 s on 8 vCPUs (Intel Xeon).", "PBEsol relaxations and responses to fields and strains, for 3 phases, in our DFT code (96 atoms): 1,593 s on 16 vCPUs (AMD EPYC).", "the phases relaxed again in LDA, in our DFT code, with steps from PET-MAD (96 atoms): 153 s on 8 vCPUs (AMD EPYC).", "LDA relaxations and responses to fields and strains, for 3 phases, in our DFT code (96 atoms): 3,928 s on 16 vCPUs (Intel Xeon).", "HSE06 relaxations and responses to fields and strains, for 3 phases, in our DFT code (96 atoms): 527 s on one H100."]}